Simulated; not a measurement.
{"material": "amorphous Ge₄₀Te₃₉S₂₁", "family": "selector and phase-change alloys", "design": {"base": "Ge", "second": "Te", "second_percent": 39, "third": "S", "third_percent": 21, "fourth": null, "fourth_percent": 0}, "nominal_atomic_percent": {"Ge": 40.0, "S": 21.0, "Te": 39.0}, "method": "One cell of this glass, which learned potentials quenched from the melt and DFT then relaxed. One cell's values scatter about the glass's. The melts were cooled under a load, which was chosen to bring six trial glasses near their measured densities. So fast a quench leaves more disorder than a real glass has, and the composition may really crystallise or unmix. VASP then calculated the cells in r²SCAN+rVV10 at one k-point, without spin. A cell counts as relaxed if no force is over 0.15 eV/Å. A learned potential proposes how the ions follow a strain or a field, and directions in which it slides are pinned. That can leave one cell's modulus a fifth too high. The moduli are Voigt's averages, an upper bound. Neighbours are counted within 0.4 Å of the sum of their covalent radii but not across four-membered rings, and their means are over the atoms. The mean bond length averages each kind of bond's median. The formation energy is from the elements' crystals and molecules, whose runs had their own cutoff and k-meshes, with no correction. The electrons' responses are plain r²SCAN's. The spectrum is of independent electrons on a finer mesh, with the empty bands raised by HSE06's shift. Tauc's line is fitted where α is 100,000 to 400,000 per cm. The index is at 1550 nm, from that spectrum alone. The index leaves out the defects' absorption, below the Tauc gap or under 0.25 eV in r²SCAN. A nearly gapless cell's index can be a fifth from the others'.", "check_against_measurements": {"summary": "Against measurements on chalcogenide films and glasses, this method's mean error, and its root-mean-square error in a change, were: density 3% low and 4% (32 cases, and 1 with no value); Young's modulus 14% low and 20% (32 cases); index 7% high and 11% (18 cases); dielectric constant κ 4% high and 24% (8 cases, and 2 with no value); Tauc gap 22% low and 29% (27 cases). Over amorphous materials of all sorts, they were 1% high and 2% for 50 bond lengths, and 1% high and 13% for 53 coordination numbers. Between like materials the Tauc gap did no better than predicting no change. There were too few cases to judge dielectric constant κ. No formation energy or thermal conductivity was compared.", "properties": {"density": {"bar": "met", "least_change_taken_as_resolved": "10%"}, "Young's modulus": {"bar": "missed, with an error in a change of 20%, against a bar of 13% and 44% for predicting no change", "least_change_taken_as_resolved": "22%"}, "refractive index": {"bar": "missed, with an error in a change of 11%, against a bar of 3.5% and 22% for predicting no change", "least_change_taken_as_resolved": "13%"}, "mean bond length": {"bar": "missed, with an error in a change of 2.7% among films, against a bar of 2% and 22% for predicting no change", "least_change_taken_as_resolved": "4%"}, "mean coordination number": {"bar": "missed, with an error in a change of 13% (15% among films), against a bar of 10% and 69% for predicting no change", "least_change_taken_as_resolved": "17%"}}, "failed": {"Tauc gap, between like materials": "an error in a change of 29%, against a bar of 9% and 24% for predicting no change"}}, "atoms_in_the_cell": {"Ge": 40, "S": 21, "Te": 39}, "density_g_per_cm3": 4.763, "youngs_modulus_gpa": 29.388, "mean_coordination": 2.82, "mean_bond_length_angstrom": 2.524, "formation_energy_ev_per_atom": -0.046, "static_dielectric_constant": 23.609, "refractive_index": 4.131, "tauc_gap_ev": 0.683, "bulk_modulus_gpa": 18.386, "shear_modulus_gpa": 11.912, "electronic_dielectric_constant": 12.885, "hse06_gap_between_levels_at_gamma_ev": 0.912, "failures": [], "structure_from_the_learned_potential": {"cubic_cell_side_angstrom": 14.428, "positions_angstrom": {"Ge": [[7.409, 12.041, 6.25], [8.554, 4.78, 3.527], [3.548, 10.172, 9.705], [9.489, 10.625, 6.065], [9.592, 3.809, 9.042], [10.627, 10.425, 8.337], [11.105, 5.517, 0.671], [12.467, 0.715, 12.484], [10.978, 2.986, 0.647], [5.034, 14.006, 8.259], [7.2, 1.624, 0.552], [2.203, 4.813, 6.959], [4.087, 12.585, 6.476], [12.374, 12.678, 10.591], [13.449, 11.743, 6.318], [5.047, 1.108, 4.64], [2.577, 11.033, 7.611], [4.344, 7.743, 7.48], [4.896, 2.991, 12.303], [0.91, 4.094, 3.752], [14.291, 10.013, 9.497], [9.827, 6.682, 6.908], [8.062, 1.052, 7.111], [3.498, 2.774, 1.505], [9.538, 11.32, 2.261], [13.228, 3.647, 5.166], [1.502, 6.943, 1.293], [12.05, 4.841, 11.642], [14.227, 12.469, 3.268], [8.071, 5.207, 13.001], [11.105, 2.55, 11.724], [0.796, 10.184, 0.452], [4.474, 8.018, 0.304], [4.301, 14.132, 14.259], [8.913, 7.23, 10.382], [12.778, 6.243, 2.422], [13.376, 10.372, 2.09], [13.747, 3.647, 7.865], [5.179, 4.687, 1.745], [6.534, 5.379, 7.489]], "S": [[0.603, 11.906, 8.346], [5.352, 9.096, 8.963], [6.344, 3.958, 3.484], [7.974, 7.272, 8.199], [11.072, 13.374, 12.268], [5.502, 10.964, 5.872], [0.135, 4.935, 1.676], [13.108, 10.667, 11.266], [11.831, 5.199, 4.173], [10.499, 1.868, 9.702], [11.024, 6.337, 12.975], [0.713, 11.049, 4.808], [6.232, 3.897, 14.202], [0.24, 5.75, 7.403], [9.533, 2.564, 13.364], [5.455, 6.903, 2.039], [5.679, 6.99, 5.895], [5.032, 1.04, 1.736], [2.045, 2.224, 3.11], [11.328, 12.567, 8.581], [3.435, 13.833, 4.804]], "Te": [[6.24, 9.308, 13.292], [11.476, 5.666, 9.215], [3.823, 5.583, 8.885], [9.372, 8.41, 4.671], [12.07, 1.409, 4.27], [3.38, 14.039, 10.234], [7.442, 13.086, 8.719], [9.527, 2.364, 2.694], [14.15, 8.046, 13.954], [7.532, 14.187, 4.69], [2.571, 2.254, 13.598], [5.88, 11.924, 1.016], [7.484, 9.926, 3.035], [9.24, 9.934, 10.448], [7.391, 4.013, 10.354], [5.48, 1.972, 7.395], [1.663, 2.279, 6.995], [12.708, 8.903, 7.733], [14.131, 0.2, 10.561], [0.981, 3.258, 10.317], [4.515, 11.804, 11.484], [10.863, 12.16, 4.466], [2.845, 5.673, 4.557], [12.986, 1.292, 0.53], [13.742, 8.358, 3.708], [8.781, 6.396, 1.33], [0.641, 12.448, 13.667], [8.417, 13.062, 0.612], [3.131, 6.151, 13.579], [0.125, 5.207, 12.031], [3.173, 9.923, 1.603], [14.273, 14.331, 5.19], [1.704, 8.532, 10.524], [9.192, 4.005, 6.441], [2.323, 8.826, 6.27], [1.691, 13.354, 1.62], [6.412, 7.0, 11.668], [6.295, 0.611, 12.567], [11.223, 10.066, 0.695]]}}, "structure_relaxed_by_dft": {"cubic_cell_side_angstrom": 14.394, "positions_angstrom": {"Ge": [[7.429, 11.996, 6.213], [8.395, 4.829, 3.488], [3.597, 10.154, 9.636], [9.472, 10.532, 6.057], [9.541, 3.792, 9.028], [10.573, 10.332, 8.345], [11.063, 5.593, 0.695], [12.519, 0.765, 12.441], [11.012, 3.073, 0.577], [5.057, 14.018, 8.27], [7.137, 1.659, 0.643], [2.175, 4.674, 6.966], [4.094, 12.634, 6.477], [12.343, 12.617, 10.612], [13.428, 11.805, 6.254], [5.092, 1.117, 4.616], [2.593, 11.034, 7.576], [4.334, 7.715, 7.393], [4.918, 2.95, 12.202], [0.814, 4.004, 3.794], [14.245, 9.953, 9.456], [9.703, 6.633, 6.903], [8.105, 1.041, 7.056], [3.462, 2.737, 1.504], [9.596, 11.326, 2.19], [13.119, 3.529, 5.261], [1.465, 6.941, 1.614], [12.047, 4.994, 11.644], [14.11, 12.511, 3.193], [7.998, 5.194, 12.82], [11.181, 2.63, 11.677], [0.906, 10.177, 0.441], [4.438, 8.06, 0.428], [4.293, 13.991, 14.214], [8.755, 7.121, 10.423], [12.662, 6.242, 2.538], [13.385, 10.35, 2.008], [13.686, 3.522, 8.025], [5.017, 4.775, 1.548], [6.457, 5.305, 7.426]], "S": [[0.612, 11.852, 8.353], [5.379, 9.041, 8.885], [6.287, 3.891, 3.228], [7.874, 7.2, 8.202], [11.109, 13.384, 12.32], [5.489, 10.997, 5.817], [0.043, 4.928, 1.785], [13.083, 10.574, 11.255], [11.87, 5.28, 4.405], [10.512, 1.883, 9.683], [11.106, 6.513, 13.009], [0.685, 11.075, 4.736], [6.231, 3.895, 14.08], [0.235, 5.621, 7.455], [9.56, 2.585, 13.272], [5.444, 6.946, 2.121], [5.658, 6.926, 5.818], [4.978, 0.984, 1.702], [1.934, 2.166, 3.045], [11.231, 12.479, 8.629], [3.454, 13.855, 4.772]], "Te": [[6.185, 9.261, 13.257], [11.406, 5.691, 9.16], [3.859, 5.538, 8.843], [9.271, 8.337, 4.616], [11.943, 1.349, 4.203], [3.389, 13.954, 10.238], [7.459, 13.06, 8.691], [9.594, 2.472, 2.637], [14.286, 7.973, 13.987], [7.572, 14.127, 4.631], [2.539, 2.485, 13.52], [5.907, 11.977, 0.941], [7.529, 9.966, 3.008], [9.19, 9.824, 10.46], [7.24, 3.934, 10.293], [5.53, 2.002, 7.343], [1.655, 2.114, 7.242], [12.683, 8.872, 7.67], [14.117, 0.181, 10.462], [0.989, 3.193, 10.37], [4.633, 11.731, 11.43], [10.912, 12.041, 4.434], [2.838, 5.511, 4.566], [13.064, 1.389, 0.51], [13.673, 8.371, 3.71], [8.701, 6.422, 1.289], [0.712, 12.37, 13.502], [8.459, 13.069, 0.547], [3.141, 6.024, 13.828], [0.157, 5.284, 12.001], [3.177, 9.941, 1.788], [14.282, 14.355, 5.163], [1.746, 8.471, 10.4], [9.215, 3.928, 6.426], [2.34, 8.842, 6.178], [1.576, 13.466, 1.494], [6.164, 6.931, 11.641], [6.312, 0.595, 12.567], [11.22, 10.031, 0.61]]}}, "run_times": ["melt and quench on a learned NEP in LAMMPS, and an anneal on PET-MAD-S 1.6, 6 runs (100 atoms): 1,205 to 1,273 s each on 4 vCPUs (AMD EPYC).", "r²SCAN+rVV10 relaxation in VASP, 6 runs (100 atoms): 492 to 988 s each on 16 vCPUs (AMD EPYC, Intel Xeon).", "r²SCAN response to a field in VASP, 4 runs (100 atoms): 1,440 to 4,115 s each on 16 vCPUs (AMD EPYC, Intel Xeon).", "r²SCAN+rVV10 force constants in VASP, 4 runs (100 atoms): 668 to 1,282 s each on 16 vCPUs (AMD EPYC, Intel Xeon).", "r²SCAN+rVV10 elastic constants in VASP, 6 runs (100 atoms): 814 to 1,736 s each on 16 vCPUs (AMD EPYC, Intel Xeon).", "HSE06 levels in VASP, 4 runs (100 atoms): 158 to 245 s each on 16 vCPUs (AMD EPYC, Intel Xeon).", "r²SCAN optical spectrum in VASP, 4 runs (100 atoms): 734 to 876 s each on 16 vCPUs (AMD EPYC)."]}